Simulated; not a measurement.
{"material": "ZrO2 with uncompensated vacancies on 3.12% of the O sites, as a (111) film at 0% biaxial strain", "wanted": "its permittivity, stiffness and piezoelectric constants", "series": ["ZrO2 with n uncompensated anion vacancies, in a cell of 32 formula units, as a (111) film at 0% strain: the number n changes", "Fluorite oxides with 2 uncompensated anion vacancies, in a cell of 32 formula units, as a (111) film at 0% strain: the host changes", "ZrO2 with 2 uncompensated anion vacancies, in a cell of 32 formula units, as a (111) film: the strain changes"], "method": "Plane-wave PAW DFT in our DFT code, at 0 K, in a neutral periodic cell of 32 formula units, Zr32O62, with a smooth cutoff centred at 570 eV (510 in HSE06). Structures were searched with the learned potential PET-MAD, and relaxed on the forces of r²SCAN+rVV10. Vacancies and guest anions are on the lowest sites that a search of each stress-free phase found. The search for the tetragonal phase leans against forms in which Hf and Zr lose their eighth bond, so such a form can lie lower. The film is a bulk cell with no surfaces, whose plane is held at this strain from the same composition's stress-free polar phase (positive is tensile). It can stretch and shear out of that plane. The other phases are clamped to that plane, each in the lowest of the orientations that fit it best. One that wasn't found may last in an orientation that fits less well. Values in r²SCAN, PBEsol and LDA are each relaxed again in that functional, on its own lattice. Gaps are between the last filled and the first empty level on four k-points that include Γ, after a search for lower electronic states, and HSE06's are on the r²SCAN+rVV10 structures. Optical permittivities and Born charges are by perturbation theory, on k-points that our DFT code refines. The ions' harmonic response, the stiffness and the Berry phases are by finite differences on the k-point (¼, ¼, ¼).", "definitions": "Permittivities are relative and at fixed strain, stiffnesses are at fixed field, and piezoelectric constants are the proper ones. All are those of one domain, with no part from moving walls, hopping defects or a change of phase. Axes 1, 2 and 3 are x, y and z, which lie along or near each cell's a, b and c. In the polar phase a is the long axis, and c points along the polarisation as counted from the fluorite structure. The tetragonal phase has a cell like the fluorite's, and its fourfold axis is that of its largest shift, which is usually a. d33f is along the normal of the film, with the plane across it clamped. A mean is a third of the trace. Stiffnesses are the slopes of the stress in the strained state, and C13 is that of σ3. The effective polar frequency is that at which one vibration with all the Born charges' strength would give the ions' part of the permittivity. The shifts are means along axis 3, for a field or a strain along it, and linearity is tested only there. Coordinations are Hoppe's effective ones.", "known_errors": ["Mean errors of r²SCAN+rVV10 against measurements at room temperature, with marks that were set beforehand: monoclinic and polar fluorites' static permittivity, 17% on 4 values (mark 25%); bulk yttria-stabilised zirconia's static permittivity, 21% on 4 values (mark 20%) and 44% on 1 change with doping, which misses; doped tetragonal and cubic films' static permittivity, 41% on 6 values (mark 25%), which misses; yttria-stabilised zirconia's optical permittivity, 9% on 1 value (mark 10%).", "For HfO2 and its alloys alone, the sizes were off by these amounts: static permittivity −31 to +145% (8 values).", "For ZrO2 and its alloys alone, the sizes were off by these amounts: static permittivity −11 to +27% (6 values); optical permittivity +9% (1 value).", "Laboratories differ by up to about half on these permittivities. Stiffnesses, piezoelectric constants, strained films and uncompensated vacancies weren't checked against measurements.", "Against denser k-meshes, in one or two doped cells, the semilocal permittivities, stiffnesses and e33 moved by 0.2% at most, and the shears' e by under 2%, but the one k-point splits tetragonal HfO2's two equal principal values by up to 6%.", "In 16 polar cells VASP, along our DFT code's patterns of shifts, differed on average by 2.9% in the ions' part of ε33, 3.7% in e33 and 0.6% in C33.", "In 3 doped hafnias, the standard deviation between two or three quasi-random arrangements was 0 to 2% in the monoclinic phase's mean static permittivity, 1 to 5% in the polar one's, 18 to 39% in the tetragonal one's and 7 to 43% in e33.", "In 5 doped zirconias, the standard deviation between two or three quasi-random arrangements was 0 to 1% in the monoclinic phase's mean static permittivity, 1 to 10% in the polar one's, 2 to 7% in the tetragonal one's and 3 to 32% in e33."], "phases": {"polar orthorhombic (Pca2₁)": {"mean_static_permittivity": {"r²SCAN+rVV10": 25.0, "r²SCAN": 25.7, "PBEsol": 26.2, "LDA": 24.5}, "static_permittivity_normal_to_the_film": {"r²SCAN+rVV10": 25.2, "r²SCAN": 25.9, "PBEsol": 26.5, "LDA": 24.8}, "static_permittivity_11_22_33": {"r²SCAN+rVV10": [21.8, 26.6, 26.5], "r²SCAN": [22.2, 27.6, 27.3], "PBEsol": [23.1, 28.4, 27.0], "LDA": [21.7, 26.5, 25.2]}, "mean_optical_permittivity": {"r²SCAN+rVV10": 5.51, "r²SCAN": 5.49, "PBEsol": 6.09, "LDA": 6.09}, "e33_C_per_m2": {"r²SCAN+rVV10": -2.02, "r²SCAN": -1.81, "PBEsol": -1.92, "LDA": -2.17}, "e31_C_per_m2": {"r²SCAN+rVV10": -1.48, "r²SCAN": -1.68, "PBEsol": -1.35, "LDA": -1.09}, "e32_C_per_m2": {"r²SCAN+rVV10": -1.84, "r²SCAN": -1.81, "PBEsol": -1.72, "LDA": -1.66}, "e15_C_per_m2": {"r²SCAN+rVV10": -0.23, "r²SCAN": -0.26, "PBEsol": -0.23, "LDA": -0.17}, "e24_C_per_m2": {"r²SCAN+rVV10": 0.71, "r²SCAN": 0.72, "PBEsol": 0.76, "LDA": 0.76}, "d33f_pm_per_V": {"r²SCAN+rVV10": -2.19, "r²SCAN": -2.22, "PBEsol": -2.04, "LDA": -1.91}, "C11_C22_C33_GPa": {"r²SCAN+rVV10": [372, 371, 335], "r²SCAN": [355, 371, 345], "PBEsol": [362, 358, 324], "LDA": [393, 374, 326]}, "C23_C13_C12_GPa": {"r²SCAN+rVV10": [117, 109, 150], "r²SCAN": [118, 103, 140], "PBEsol": [117, 111, 149], "LDA": [123, 125, 167]}, "C44_C55_C66_GPa": {"r²SCAN+rVV10": [87, 91, 127], "r²SCAN": [85, 85, 122], "PBEsol": [81, 86, 122], "LDA": [86, 95, 131]}, "gap_eV": {"r²SCAN+rVV10": 1.6, "r²SCAN": 1.58, "PBEsol": 1.28, "LDA": 1.25, "HSE06": 2.22}, "lattice_constants_A": {"r²SCAN+rVV10": [5.266, 5.062, 5.064], "r²SCAN": [5.279, 5.073, 5.08], "PBEsol": [5.252, 5.05, 5.05], "LDA": [5.21, 5.017, 5.008]}, "what_explains_them_in_r²SCAN+rVV10": {"volume_per_cation_site_A3": 33.75, "density_g_per_cm3": 6.014, "by_element": {"Zr": {"coordination": 6.5, "bond_A": 2.144, "bader_charge_e": 2.61, "mean_born_charge_e": 5.29, "shift_against_O_pm_per_MV_per_cm": 0.87, "shift_against_O_pm_per_percent_of_strain": -1.44}, "O": {"coordination": 3.4, "bond_A": 2.142, "bader_charge_e": -1.35, "mean_born_charge_e": -2.73}}, "mean_stress_in_the_plane_GPa": -0.2, "anions'_mean_polar_shift_A": 0.308, "vacancies'_and_guest_anions'_sites": [{"what": "anion vacancy", "bonded_sites": ["Zr", "Zr", "Zr", "Zr"], "nearest_vacancy_A": 3.5}, {"what": "anion vacancy", "bonded_sites": ["Zr", "Zr", "Zr", "Zr"], "nearest_vacancy_A": 3.5}], "effective_polar_frequency_per_cm": 313, "ions'_part_of_the_permittivity_33": {"linear": 21.1, "between fields of ±1 MV/cm": 21.1}, "with_the_ions_clamped": {"e33_C_per_m2": 0.67, "C33_GPa": 403}, "ions'_part_of_e33_C_per_m2": {"linear": -2.69, "between strains of ±0.5%": -2.7}}}, "tetragonal (P4₂/nmc)": {"orientation": "It has its fourfold axis at about 55° to the film's normal.", "mean_static_permittivity": {"r²SCAN+rVV10": 48.0, "r²SCAN": 54.1, "PBEsol": 51.4, "LDA": 41.5}, "static_permittivity_normal_to_the_film": {"r²SCAN+rVV10": 50.6, "r²SCAN": 57.3, "PBEsol": 53.6, "LDA": 42.1}, "static_permittivity's_principal_values": {"r²SCAN+rVV10": [18.5, 57.6, 67.8], "r²SCAN": [18.4, 66.1, 77.8], "PBEsol": [19.9, 62.0, 72.3], "LDA": [20.4, 48.7, 55.4]}, "mean_optical_permittivity": {"r²SCAN+rVV10": 5.57, "r²SCAN": 5.53, "PBEsol": 6.17, "LDA": 6.25}, "gap_eV": {"r²SCAN+rVV10": 1.31, "r²SCAN": 1.33, "PBEsol": 0.96, "LDA": 0.83, "HSE06": 1.91}, "lattice_constants_A": {"r²SCAN+rVV10": [5.205, 5.075, 5.077], "r²SCAN": [5.223, 5.086, 5.088], "PBEsol": [5.181, 5.063, 5.064], "LDA": [5.123, 5.027, 5.027]}, "share_of_Hf_and_Zr_with_eight_bonds_of_those_that_vacancies_allow": {"r²SCAN+rVV10": 1.0, "r²SCAN": 1.0, "PBEsol": 1.0, "LDA": 1.0}, "what_explains_them_in_r²SCAN+rVV10": {"angles_deg": [89.7, 90.6, 90.6], "volume_per_cation_site_A3": 33.52, "density_g_per_cm3": 6.055, "by_element": {"Zr": {"coordination": 6.5, "bond_A": 2.154, "bader_charge_e": 2.62, "mean_born_charge_e": 5.35, "shift_against_O_pm_per_MV_per_cm": 2.28}, "O": {"coordination": 3.3, "bond_A": 2.154, "bader_charge_e": -1.35, "mean_born_charge_e": -2.76}}, "mean_stress_in_the_plane_GPa": 0.4, "anions'_mean_tetragonal_shift_along_a_b_c_A": [0.26, 0.0, 0.0], "vacancies'_and_guest_anions'_sites": [{"what": "anion vacancy", "bonded_sites": ["Zr", "Zr", "Zr", "Zr"], "nearest_vacancy_A": 4.4}, {"what": "anion vacancy", "bonded_sites": ["Zr", "Zr", "Zr", "Zr"], "nearest_vacancy_A": 4.4}], "effective_polar_frequency_per_cm": 213, "ions'_part_of_the_permittivity_33": {"linear": 57.0, "between fields of ±1 MV/cm": 56.9}}}, "monoclinic (P2₁/c)": {"orientation": "It has its long axis (when stress-free) at about 55° to the film's normal, its twofold axis at about 55° to the film's normal and the normal within its acute angle.", "mean_static_permittivity": {"r²SCAN+rVV10": 30.9, "r²SCAN": 28.2, "PBEsol": 27.9}, "static_permittivity_normal_to_the_film": {"r²SCAN+rVV10": 24.6, "r²SCAN": 23.2, "PBEsol": 24.0}, "static_permittivity's_principal_values": {"r²SCAN+rVV10": [17.7, 26.1, 48.9], "r²SCAN": [17.6, 25.5, 41.4], "PBEsol": [18.4, 26.0, 39.3]}, "mean_optical_permittivity": {"r²SCAN+rVV10": 5.39, "r²SCAN": 5.4, "PBEsol": 6.03}, "gap_eV": {"r²SCAN+rVV10": 1.23, "r²SCAN": 1.19, "PBEsol": 0.88, "HSE06": 1.8}, "lattice_constants_A": {"r²SCAN+rVV10": [5.095, 5.371, 5.182], "r²SCAN": [5.105, 5.405, 5.204], "PBEsol": [5.085, 5.373, 5.182]}, "no_value": {"LDA": "It relaxed to a structure nearer to the tetragonal phase. It ended 0.06 Å rms from the pure tetragonal phase, with 0 atoms over 0.7 Å from its sites, and 5% of the way to the polar phase."}, "what_explains_them_in_r²SCAN+rVV10": {"angles_deg": [85.5, 90.6, 88.5], "volume_per_cation_site_A3": 35.32, "density_g_per_cm3": 5.747, "by_element": {"Zr": {"coordination": 6.1, "bond_A": 2.133, "bader_charge_e": 2.61, "mean_born_charge_e": 5.25, "shift_against_O_pm_per_MV_per_cm": 1.77}, "O": {"coordination": 3.2, "bond_A": 2.136, "bader_charge_e": -1.35, "mean_born_charge_e": -2.71}}, "mean_stress_in_the_plane_GPa": 3.4, "vacancies'_and_guest_anions'_sites": [{"what": "anion vacancy", "bonded_sites": ["Zr", "Zr", "Zr", "Zr"], "nearest_vacancy_A": 4.1}, {"what": "anion vacancy", "bonded_sites": ["Zr", "Zr", "Zr"], "nearest_vacancy_A": 4.1}], "effective_polar_frequency_per_cm": 268, "ions'_part_of_the_permittivity_33": {"linear": 39.2, "between fields of ±1 MV/cm": 40.4}}}}, "r²SCAN+rVV10_structure_of_the_polar_phase": {"cell_A": [[10.533, -0.003, 0.0], [-0.004, 10.123, 0.0], [-0.004, -0.003, 10.128]], "fractional_positions": {"Zr": "0.9826 0.9925 0.9974; 0.9831 0.9907 0.5017; 0.0185 0.7553 0.7477; 0.0155 0.7591 0.2493; 0.9846 0.4911 0.0010; 0.9840 0.4898 0.4991; 0.0150 0.2572 0.7507; 0.0151 0.2582 0.2491; 0.7616 0.9889 0.7525; 0.7660 0.9923 0.2511; 0.7354 0.7593 0.9996; 0.7357 0.7591 0.5047; 0.7661 0.4912 0.7500; 0.7655 0.4926 0.2504; 0.7342 0.2593 0.0004; 0.7348 0.2575 0.5004; 0.4835 0.9917 0.9995; 0.4835 0.9937 0.4990; 0.5164 0.7576 0.7486; 0.5169 0.7595 0.2513; 0.4846 0.4924 0.0001; 0.4851 0.4918 0.5001; 0.5165 0.2595 0.7514; 0.5151 0.2596 0.2491; 0.2659 0.9919 0.7495; 0.2649 0.9912 0.2494; 0.2340 0.7587 0.0003; 0.2354 0.7587 0.4984; 0.2665 0.4900 0.7500; 0.2654 0.4918 0.2496; 0.2341 0.2589 0.0004; 0.2341 0.2590 0.4992", "O": "0.8792 0.8538 0.6325; 0.8681 0.8546 0.3737; 0.8831 0.8533 0.1158; 0.9338 0.5917 0.8208; 0.8162 0.5859 0.5671; 0.9351 0.5886 0.3166; 0.8152 0.5892 0.0670; 0.8678 0.3552 0.8744; 0.8832 0.3533 0.6248; 0.8666 0.3547 0.3744; 0.8831 0.3567 0.1247; 0.9338 0.0846 0.8138; 0.8131 0.0849 0.5621; 0.9356 0.0879 0.3169; 0.8159 0.0915 0.0704; 0.6175 0.8967 0.8675; 0.6184 0.8947 0.3817; 0.6333 0.8963 0.1247; 0.6896 0.6649 0.8142; 0.5662 0.6642 0.5661; 0.6838 0.6617 0.3150; 0.5643 0.6642 0.0637; 0.6178 0.3969 0.8748; 0.6331 0.3949 0.6245; 0.6165 0.3939 0.3748; 0.6329 0.3955 0.1247; 0.6848 0.1635 0.8182; 0.5672 0.1585 0.5713; 0.6838 0.1604 0.3172; 0.5647 0.1619 0.0664; 0.3651 0.8562 0.8742; 0.3887 0.8587 0.6243; 0.3668 0.8558 0.3738; 0.3834 0.8556 0.1244; 0.4371 0.5858 0.8154; 0.3165 0.5901 0.5676; 0.4346 0.5900 0.3171; 0.3156 0.5893 0.0670; 0.3669 0.3547 0.8748; 0.3839 0.3554 0.6238; 0.3667 0.3567 0.3745; 0.3828 0.3560 0.1245; 0.4336 0.0899 0.8181; 0.3141 0.0900 0.5678; 0.4348 0.0895 0.3158; 0.3154 0.0887 0.0669; 0.1110 0.8906 0.8740; 0.1348 0.8934 0.6237; 0.1166 0.8951 0.3744; 0.1330 0.8951 0.1240; 0.1867 0.6595 0.8173; 0.0654 0.6608 0.5647; 0.1844 0.6619 0.3169; 0.0666 0.6600 0.0687; 0.1168 0.3942 0.8742; 0.1332 0.3937 0.6243; 0.1166 0.3944 0.3738; 0.1335 0.3950 0.1245; 0.1832 0.1591 0.8183; 0.0648 0.1601 0.5669; 0.1850 0.1617 0.3159; 0.0642 0.1637 0.0652"}}, "notes_on_the_results": {"doubts": ["In every method the monoclinic cell lies 35 to 44% of the way from the pure phase to the tetragonal phase, so its permittivity can be far from an undistorted one's."]}, "run_times": ["one phase's search with PET-MAD, and its r²SCAN+rVV10 relaxations in our DFT code, 3 runs (96 atoms): 53 to 91 s each on 4 vCPUs (AMD EPYC).", "r²SCAN+rVV10 single points in our DFT code with a vacancy on each distinct site, and relaxations with steps from PET-MAD, 6 runs (94 to 95 atoms): 290 to 2,076 s each on 4 vCPUs (AMD EPYC).", "one phase's r²SCAN+rVV10 relaxations in our DFT code as a clamped film, with starts and steps from PET-MAD, 3 runs (94 atoms): 269 to 591 s each on 8 vCPUs (AMD EPYC).", "r²SCAN+rVV10 relaxations and responses to fields and strains, for 3 phases, in our DFT code (94 atoms): 3,938 s on 16 vCPUs (Intel Xeon).", "the phases relaxed again in r²SCAN, in our DFT code, with steps from PET-MAD (94 atoms): 775 s on 8 vCPUs (AMD EPYC).", "r²SCAN relaxations and responses to fields and strains, for 3 phases, in our DFT code (94 atoms): 1,746 s on 16 vCPUs (AMD EPYC).", "the phases relaxed again in PBEsol, in our DFT code, with steps from PET-MAD (94 atoms): 590 s on 8 vCPUs (Intel Xeon).", "PBEsol relaxations and responses to fields and strains, for 3 phases, in our DFT code (94 atoms): 949 s on 16 vCPUs (AMD EPYC).", "the phases relaxed again in LDA, in our DFT code, with steps from PET-MAD (94 atoms): 1,093 s on 8 vCPUs (Intel Xeon).", "LDA relaxations and responses to fields and strains, for 2 phases, in our DFT code (94 atoms): 1,441 s on 16 vCPUs (Intel Xeon).", "HSE06 single points in our DFT code, with a search for lower electronic states (94 atoms): 2,250 s on 16 vCPUs (AMD EPYC)."]}